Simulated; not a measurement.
{"formula": "TlScVCl6", "space_group": "P-31c", "property": "effective masses", "method": {"name": "r²SCAN+U+rVV10 without spin–orbit coupling or phonons, as the bare bands' conductivity masses, averaged over each edge's carriers at 300 K", "program": "The DFT code and BoltzTraP2 26.3.1"}, "notes": ["A carrier's mass is the harmonic mean over directions.", "The distance to the next band is the least at one k-point, among the states within 0.1 eV of the edge.", "Spin–orbit coupling on its heavy atoms can change the masses markedly.", "The moments are held in their order, which a real crystal may have lost at 300 K. Another order, even of nearly the same energy, can halve or double a heavy mass.", "Values are capped at 50 mₑ. A heavier mass is only rough, and the interpolation's noise can make it far too light.", "These masses can depend strongly on the U, and with the same U two codes differed by a quarter in one of our tests. Real carriers in such a crystal may hop as small polarons, which are left out.", "The remaining notes are on the crystal's structure and ground state.", "In our tests on five chlorides and bromides, the gap in r²SCAN with a U was up to 1.5 eV too narrow.", "r²SCAN+U+rVV10 can choose the wrong magnetic order, or give one to a crystal that really has none."], "caution": "Some of these results are doubtful; see the notes after them.", "values": {"electron_mass_mₑ": 5.9, "electron_masses_by_direction_mₑ": {"in the ab plane": 7.0, "along c": 4.5}, "electron_density_of_states_mass_mₑ": 8.5, "effective_density_of_conduction_states_at_300_K_per_cm3": 6.2e+20, "conduction_bottom_at": "M", "distance_to_the_next_conduction_band_of_its_spin_eV": 0.01, "hole_mass_mₑ": "over 50", "hole_masses_by_direction_mₑ": {"in the ab plane": 40, "along c": "over 50"}, "hole_density_of_states_mass_mₑ": 25, "effective_density_of_valence_states_at_300_K_per_cm3": 3.2e+21, "valence_top_at": "L", "distance_to_the_next_valence_band_of_its_spin_eV": 0.0}, "structure": {"cell": {"a": 6.426, "c": 14.035}, "sites": [["Tl", "2b", 0, 0, 0], ["Sc", "2c", "1/3", "2/3", 0.25], ["V", "2d", "2/3", "1/3", 0.25], ["Cl", "12i", 0, 0.367, 0.6483]], "relaxed_in": "r²SCAN+U+rVV10 (U = 1 eV on V)", "starting_structure": "a calculated one from the Alexandria database"}, "ground_state": {"method": "r²SCAN+U+rVV10", "program": "dft", "energy_above_hull_meV_per_atom": 23, "magnetic_order": "antiferromagnetic", "kind_of_order_is_decided_in_this_method": false}, "notes_on_the_results": {"notes": ["The valence band comes within 0.02 eV of its top at M too.", "Holes, whose edge lies at L: 40.3 mₑ in the ab plane and 1000 along c, with a harmonic mean of 59. Their band comes within 0.02 eV of that edge at M, where the gap counts as direct. Their density-of-states mass, with all bands and valleys, is 25.3 mₑ. At the edge's own wavevector, the next band of its spin lies 0.04 eV lower. Among the states within 0.1 eV of the edge, that vertical distance falls to zero.", "The remaining notes are on the crystal's structure and ground state.", "The magnetic order is undecided, since the lowest states are too close to rank with confidence.", "The gap depends on the order: in r²SCAN+U+rVV10 and on the same k-points, another state, with a net moment of 3.0 μB per formula unit, has a gap that is 0.09 eV narrower."], "on_the_method": {"known_error": "We have no test on magnets or on bands as narrow as its electrons' and holes', whose masses depend strongly on the functional and the U, and whose real carriers often hop as small polarons."}}, "run_times": {"this_property": ["r²SCAN+U+rVV10 single point with band energies, 5 runs (18 atoms, 108 k-points, spin-polarised): from 23 s (bands at 20 k-points) to 2.9 min (bands at 320 k-points) on 16 vCPUs (Intel Xeon), summing to 8.8 min.", "BoltzTraP2, band interpolation and Boltzmann transport (18 atoms, 18 bands, 138 irreducible k-points): 6 s on 4 vCPUs (AMD EPYC).", "Together these used 2.4 vCPU-hours."]}}